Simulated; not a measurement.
{"series": "CHCHCO* + O* → CCHCO* + OH*, on the clean faces of conductors", "what_changes": "the face", "about": "These values are gathered from the members' own records, and the series may have further members that aren't given here. A pair of members is compared in the methods that have both. The methods disagree on it if two put it in opposite orders, each by more than any stated margin, and it's otherwise too close to tell if one is within that margin. Signs are counted likewise. A percentage is null where the mean size is within the margin. Agreement between methods doesn't show that they're right.", "quantities": [{"quantity": "the reaction's energy, in eV", "methods_and_checks": ["Plane-wave PAW DFT. rev-vdW-DF2 made the structures and vibrations, from starts that learned potentials proposed, and r²SCAN+rVV10, optB88-vdW and RPBE are single points on those structures. optB88-vdW is close kin to rev-vdW-DF2, so their agreement shows little, and RPBE has no dispersion, so it binds large fragments too weakly. A star marks what is adsorbed. Each fragment is alone in its cell on a clean face, where a film that grows is crowded and rough. Energies are electronic, with no zero-point energy unless they say so. Against 9 binding energies of H, O and small molecules on Ru, Rh and Ir, derived from measurements, the mean absolute error was 0.33 eV (29% of the mean size) in rev-vdW-DF2, 0.49 (43%) in r²SCAN+rVV10, 0.33 (29%) in optB88-vdW and 0.29 (25%) in RPBE. In rev-vdW-DF2, all of them were too strong. RPBE's error is mostly that of NH₃ and two alkanes, which it binds too weakly or not at all. In rev-vdW-DF2, 7 differences between them of over 0.2 eV (0.61 on average) were 25% off, and 100% had the right sign. So rev-vdW-DF2 missed our pass mark (0.2 eV and 25%, with differences under 50% off and 85% right in sign). Trends between faces are barely tested. No measured case had a halogen, a precursor or a large ligand, or was on Mo or a compound."], "members": [{"member": "Co(0001)", "rev-vdW-DF2": 0.33, "r²SCAN+rVV10": 0.33, "optB88-vdW": 0.35, "RPBE": 0.34}, {"member": "Ni(111)", "rev-vdW-DF2": 0.28, "r²SCAN+rVV10": 0.16, "optB88-vdW": 0.3, "RPBE": 0.32}, {"member": "Rh(111)", "rev-vdW-DF2": 0.24, "r²SCAN+rVV10": 0.2, "optB88-vdW": 0.29, "RPBE": 0.31}, {"member": "Ru(0001)", "rev-vdW-DF2": 0.53, "r²SCAN+rVV10": 0.57, "optB88-vdW": 0.55, "RPBE": 0.5}], "agreement": {"margin": 0.05, "all methods but RPBE": {"on_each_member's_sign": {"agree": 4, "disagree": 0}, "on_each_pair's_order": {"agree": 4, "disagree": 0, "too_close_to_tell": 2}}, "all methods": {"on_each_member's_sign": {"agree": 4, "disagree": 0}, "on_each_pair's_order": {"agree": 3, "disagree": 0, "too_close_to_tell": 3}}, "r²SCAN+rVV10 against rev-vdW-DF2": {"on_each_member's_sign": {"agree": 4, "disagree": 0}, "on_each_pair's_order": {"agree": 4, "disagree": 0, "too_close_to_tell": 2}, "mean_difference": -0.03, "mean_absolute_difference_as_percent_of_the_mean_size": 14.5, "mean_absolute_difference_in_changes_between_members_as_percent_of_their_mean_size": 56.5}, "optB88-vdW against rev-vdW-DF2": {"on_each_member's_sign": {"agree": 4, "disagree": 0}, "on_each_pair's_order": {"agree": 4, "disagree": 0, "too_close_to_tell": 2}, "mean_difference": 0.0275, "mean_absolute_difference_as_percent_of_the_mean_size": 8.0, "mean_absolute_difference_in_changes_between_members_as_percent_of_their_mean_size": 9.8}, "RPBE against rev-vdW-DF2": {"on_each_member's_sign": {"agree": 4, "disagree": 0}, "on_each_pair's_order": {"agree": 3, "disagree": 0, "too_close_to_tell": 3}, "mean_difference": 0.0225, "mean_absolute_difference_as_percent_of_the_mean_size": 10.9, "mean_absolute_difference_in_changes_between_members_as_percent_of_their_mean_size": 35.9}}}, {"quantity": "the barrier, as the rise from the reactants to the highest of them, the top and the products, in eV", "methods_and_checks": ["Plane-wave PAW DFT. rev-vdW-DF2 made the structures and vibrations, from starts that learned potentials proposed, and r²SCAN+rVV10, optB88-vdW and RPBE are single points on those structures. optB88-vdW is close kin to rev-vdW-DF2, so their agreement shows little, and RPBE has no dispersion, so it binds large fragments too weakly. A star marks what is adsorbed. Each fragment is alone in its cell on a clean face, where a film that grows is crowded and rough. Energies are electronic, with no zero-point energy unless they say so. Against 15 barriers of small molecules on Ru, Rh, Ir and NiAl, derived from measurements (three are those of functionals that match molecular beams, one of them RPBE), the mean absolute error was 0.41 eV (46% of the mean size) in rev-vdW-DF2, 0.50 (55%) in r²SCAN+rVV10, 0.35 (39%) in optB88-vdW and 0.16 (18%) in RPBE. On average rev-vdW-DF2 put the 7 from the gas 0.56 eV (77%) too low, the 5 splittings on the surface 0.29 eV (31%) too low and the 3 recombinations 0.28 eV (22%) too high. In rev-vdW-DF2, 29 differences between them of over 0.2 eV (0.87 on average) were 58% off, and 86% had the right sign. So rev-vdW-DF2 missed our pass mark (0.2 eV and 25%, with differences under 50% off and 85% right in sign). RPBE met it. Trends between faces are barely tested. No measured case had a halogen, a precursor or a large ligand, or was on Mo or a silicide."], "members": [{"member": "Co(0001)", "rev-vdW-DF2": 1.23, "r²SCAN+rVV10": 1.21, "optB88-vdW": 1.29, "RPBE": 1.26}, {"member": "Ni(111)", "rev-vdW-DF2": 1.35, "r²SCAN+rVV10": 1.31, "optB88-vdW": 1.4, "RPBE": 1.39}, {"member": "Rh(111)", "rev-vdW-DF2": 1.35, "r²SCAN+rVV10": 1.42, "optB88-vdW": 1.41, "RPBE": 1.4}, {"member": "Ru(0001)", "rev-vdW-DF2": 1.54, "r²SCAN+rVV10": 1.66, "optB88-vdW": 1.6, "RPBE": 1.54}], "agreement": {"margin": 0.05, "all methods but RPBE": {"on_each_member's_sign": {"agree": 4, "disagree": 0}, "on_each_pair's_order": {"agree": 5, "disagree": 0, "too_close_to_tell": 1}}, "all methods": {"on_each_member's_sign": {"agree": 4, "disagree": 0}, "on_each_pair's_order": {"agree": 5, "disagree": 0, "too_close_to_tell": 1}}, "r²SCAN+rVV10 against rev-vdW-DF2": {"on_each_member's_sign": {"agree": 4, "disagree": 0}, "on_each_pair's_order": {"agree": 5, "disagree": 0, "too_close_to_tell": 1}, "mean_difference": 0.0325, "mean_absolute_difference_as_percent_of_the_mean_size": 4.6, "mean_absolute_difference_in_changes_between_members_as_percent_of_their_mean_size": 61.3}, "optB88-vdW against rev-vdW-DF2": {"on_each_member's_sign": {"agree": 4, "disagree": 0}, "on_each_pair's_order": {"agree": 5, "disagree": 0, "too_close_to_tell": 1}, "mean_difference": 0.0575, "mean_absolute_difference_as_percent_of_the_mean_size": 4.2, "mean_absolute_difference_in_changes_between_members_as_percent_of_their_mean_size": 3.2}, "RPBE against rev-vdW-DF2": {"on_each_member's_sign": {"agree": 4, "disagree": 0}, "on_each_pair's_order": {"agree": 5, "disagree": 0, "too_close_to_tell": 1}, "mean_difference": 0.03, "mean_absolute_difference_as_percent_of_the_mean_size": 2.2, "mean_absolute_difference_in_changes_between_members_as_percent_of_their_mean_size": 17.2}}}]}